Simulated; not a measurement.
{"title": "Infrared bands before and after a step. Co-reactant's ligand exchange, on amorphous InGaZnO₄ with 6.9 OH per nm²: first Si₂Cl₆ binds at O–H and loses Cl as HCl; and in this step H₂O replaces the grafted group's Cl with OH, releasing HCl", "sort": "co-reactant's ligand exchange", "process": "Steps of this sort occur in a co-reactant's half-cycle of atomic layer deposition. These molecules and this surface are one of many combinations that were calculated for comparison, and need not be a working process.", "equation": "O–Si(SiCl₃)Cl₂* + H₂O → O–Si(SiCl₃)Cl(OH)* + HCl", "notation": "A star marks what is bound to the surface. The atoms before a grafted atom count the surface's hydrogens that its ligands have taken, and it may be bonded to more. SiCl₃ is trichlorosilyl.", "surface": "amorphous InGaZnO₄ with 6.9 OH per nm², carrying the product of O–H* + Si₂Cl₆ → O–Si(SiCl₃)Cl₂* + HCl. Its Si atom is bonded to one O of the face's own", "molecules": ["Si₂Cl₆, hexachlorodisilane (HCDS)", "H₂O, water", "HCl, hydrogen chloride"], "series": [{"series": "on several surfaces: first Si₂Cl₆ binds at X–H and loses Cl as HCl; and in this step H₂O replaces the grafted group's Cl with OH, releasing HCl", "what_changes": "the surface", "here": "amorphous InGaZnO₄ with 6.9 OH per nm²"}, {"series": "on amorphous InGaZnO₄ with 6.9 OH per nm²: first a precursor of Si binds at O–H and loses Cl as HCl; and in this step H₂O replaces the grafted group's Cl with OH, releasing HCl", "what_changes": "the rest of the precursor", "here": "Si₂Cl₆"}], "method": {"structures": "The slab was cut from a glass that the learned potential PET-MAD-S 1.6 quenched from the melt, and that r²SCAN+rVV10 relaxed to zero stress. Its lower part is held, and carries three split water molecules. That potential placed the water, and annealed the slab, and r²SCAN+rVV10 then chose among several forms. This is one patch of 1.2 nm² of one glass, whose sites differ from each other and from other patches'. A learned potential (or in a few steps a rule) proposed the step's product, and r²SCAN+rVV10 in our DFT code relaxed it and the surface before the step. Lower forms may exist. The periodic cell is 10.83 by 10.76 Å at 88°, with about 10 Å of vacuum along z. For this record each method relaxed all but the 49 held atoms again, in that same cell, by our quasi-Newton optimiser on VASP's forces, to 0.015 eV/Å unless a doubt says otherwise.", "dft": "Plane-wave PAW DFT in VASP 6.6.1, with a cutoff of 520 eV, the Γ point alone, Gaussian smearing of 0.01 eV, a dipole correction, and no spin unless a note says so. A value is r²SCAN+rVV10's unless it names another method.", "vibrations": "Each method's force constants are from central differences of its forces, at ±0.03 Å, or ±0.015 Å for an H on C, N, O, F or another H. Only the atoms whose positions are listed move: the added and the reacting groups, some other groups whose bond to H the step stretches, shortens or turns, and some of the atoms that hold them. The others are held in place, and atoms that a translation of the slab relates share their constants.", "bands": "A band gathers nearby modes with one assignment, and gives their summed intensity and their mean wavenumber, weighted by the intensities of r²SCAN+rVV10's modes. Another method's modes, and those with every moving H replaced by D, are matched by overlap, and left out where that is poor. Modes under 300 cm⁻¹ aren't given, nor the slab's own, nor most that are dark because like groups move out of phase. A band's coupling is the kinetic energy that the held neighbours would have as free masses, as a share of its own. It's stated from 4%, where the band is less sure, and the band is left out from 8%, or from 30% for a ligand's own motion. Some that are given still lie among the slab's own phonons, and would mix with them.", "assignments": "Our code makes the assignments, by each bond's share of the potential energy and the bends' kinetic energies. Shares are rough for bends, and for bonds in a ring or a bridge, so a name with a share under half is unsure too. “On” lists a group's bonded neighbours, and a dash says nothing of a bond's order. Symmetric and antisymmetric compare a bridge's bonds to like atoms, and otherwise the like bonds of the atom that is named first. A skeletal bend changes the directions of the named atom's bonds to heavy atoms. Its share is scaled down above 1100 cm⁻¹, where such motion is mostly recoil. A group is called hydrogen-bonded if its H points towards a C, N, O or F within 2.2 Å, and weakly so within 2.6 Å. Those limits are 2.3 and 2.9 Å for a heavier chalcogen or halogen, and 1.8 and 2.05 Å for a hydride. A force constant is the Cartesian one between the bond's two atoms, along the bond, and not a valence one.", "intensities": "An intensity is the usual double-harmonic one, per mole of cells, for only the named directions of the field. The normal one is from the slope of the whole cell's dipole, so it includes the slab's screening, and is that for a field in the vacuum. That slope is found from the forces in fields of ±0.1 V/Å in PBEsol, and otherwise from the displacements. The in-plane one sums both directions, from PBEsol's Born charges by perturbation theory, with no dipole correction. These are rough on so few k-points, and what their sum misses zero by is taken off the slab's own heavy atoms.", "anharmonicity": "“With anharmonicity” is an estimate for stretches of H, which takes each bond as a Morse oscillator whose exponent is from DFT's forces at ±0.06 Å, with one exponent for all of a carbon's H. It's rough for hydrogen-bonded groups."}, "known_errors": ["Against 27 measured bands of groups on oxides and nitrides, mostly as powders or films, r²SCAN+rVV10's wavenumbers (with anharmonicity for stretches of H, and otherwise harmonic) are a median 1.5% off, or 27 cm⁻¹, with 11 too high. 25 are within 6%, and the worst is 9% off. Of 24 differences of 20 cm⁻¹ or more between like bands, 19 have the right sign, and their median error is 60%. 2 more measured bands couldn't be matched with a calculated one. 1 hadn't finished, and couldn't turn the verdict. That missed our marks, which were a median of 2.5%, nine in ten within 6%, four signs in five, and differences to 50%.", "Intensities weren't checked on surfaces. In 21 measured bands of 8 small gases, r²SCAN+rVV10's are a median 18% off, and lie between 0.7 and 1.6 times the measured ones, which are themselves unsure by 10 to 20%.", "The former's intensities of over 10 km/mol changed by a median of under 1% (at most 87%).", "The former's intensities of over 10 km/mol changed by a median 3% (at most 25%).", "Wavenumbers are unscaled, and are for this one structure at rest, with its periodic images moving in phase. Overtones, Fermi resonances, line widths, temperature, other conformers and sites, and coupling to groups that are held are all left out."], "before_the_step": {"moving_atoms": "Ga₂Si₂H₂O₃Cl₅", "modes_given": "13 of 42", "bands": [{"assignment": "O–H stretch of OH on Ga", "at": "O97", "modes": 1, "harmonic_per_cm": {"r²SCAN+rVV10": 3793, "rev-vdW-DF2": 3660, "PBEsol": 3694}, "with_anharmonicity_per_cm": 3607, "harmonic_with_D_per_cm": 2762, "bond_Å": {"r²SCAN+rVV10": 0.963, "rev-vdW-DF2": 0.974, "PBEsol": 0.973}, "force_constant_eV_per_Å2": 49.6}, {"assignment": "O–H stretch of weakly hydrogen-bonded OH on Ga and In", "at": "O76", "modes": 1, "harmonic_per_cm": {"r²SCAN+rVV10": 3711, "rev-vdW-DF2": 3583, "PBEsol": 3535}, "with_anharmonicity_per_cm": 3515, "harmonic_with_D_per_cm": 2701, "bond_Å": {"r²SCAN+rVV10": 0.967, "rev-vdW-DF2": 0.978, "PBEsol": 0.982}, "force_constant_eV_per_Å2": 47.2, "hydrogen_bond": "2.52 Å from H to Cl"}, {"assignment": "Si–O stretch of O on Ga and Si", "at": "O66", "modes": 1, "harmonic_per_cm": {"r²SCAN+rVV10": 1053, "rev-vdW-DF2": 1001, "PBEsol": 1043}, "harmonic_with_D_per_cm": 1053, "bond_Å": {"r²SCAN+rVV10": 1.589, "rev-vdW-DF2": 1.605, "PBEsol": 1.597}, "force_constant_eV_per_Å2": 33.6}, {"assignment": "bend of OH on Ga and In", "at": "O76", "modes": 1, "harmonic_per_cm": {"r²SCAN+rVV10": 991, "rev-vdW-DF2": 959, "PBEsol": 961}, "harmonic_with_D_per_cm": 742, "normal_intensity_km_per_mol": {"r²SCAN+rVV10": 1.3, "rev-vdW-DF2": 1.2, "PBEsol": 0.3}}, {"assignment": "bend of OH on Ga", "at": "O97", "modes": 1, "harmonic_per_cm": {"r²SCAN+rVV10": 864, "rev-vdW-DF2": 848, "PBEsol": 835}}, {"assignment": "Ga–O stretch of OH on Ga", "at": "O97", "modes": 1, "harmonic_per_cm": {"r²SCAN+rVV10": 632, "rev-vdW-DF2": 597, "PBEsol": 602}, "harmonic_with_D_per_cm": 599, "bond_Å": {"r²SCAN+rVV10": 1.825, "rev-vdW-DF2": 1.838, "PBEsol": 1.827}, "force_constant_eV_per_Å2": 16.1}, {"assignment": "symmetric Si–Cl stretch of Cl on Si", "at": "Cl106 Cl110", "share_percent": 46, "mixed_with": "Si–Si stretch of Si on three Cl and Si (34%)", "modes": 1, "harmonic_per_cm": {"r²SCAN+rVV10": 609, "rev-vdW-DF2": 586, "PBEsol": 593}, "harmonic_with_D_per_cm": 613, "bond_Å": {"r²SCAN+rVV10": 2.053, "rev-vdW-DF2": 2.067, "PBEsol": 2.057}, "force_constant_eV_per_Å2": 14.1}, {"assignment": "Ga–O stretch of O on Ga and Si", "at": "O66", "share_percent": 39, "mixed_with": "antisymmetric Si–Cl stretch of Cl on Si (22%)", "modes": 1, "harmonic_per_cm": {"r²SCAN+rVV10": 577, "rev-vdW-DF2": 559}, "harmonic_with_D_per_cm": 575, "bond_Å": {"r²SCAN+rVV10": 1.814, "rev-vdW-DF2": 1.83, "PBEsol": 1.809}, "force_constant_eV_per_Å2": 15.3}, {"assignment": "antisymmetric Si–Cl stretch of Cl on Si", "at": "Cl106 Cl108 Cl109 Cl111", "share_percent": 78, "modes": 3, "harmonic_per_cm": {"r²SCAN+rVV10": 568, "rev-vdW-DF2": 549, "PBEsol": 560}, "range_per_cm": [548, 579], "by_field_per_cm": {"normal": 572, "in_plane": 567}, "harmonic_with_D_per_cm": 566, "bond_Å": {"r²SCAN+rVV10": 2.051, "rev-vdW-DF2": 2.064, "PBEsol": 2.053}, "force_constant_eV_per_Å2": 14.4}, {"assignment": "symmetric Si–Cl stretch of Cl on Si", "at": "Cl106 Cl108 Cl109 Cl110 Cl111", "modes": 1, "harmonic_per_cm": {"r²SCAN+rVV10": 454, "rev-vdW-DF2": 437, "PBEsol": 439}, "harmonic_with_D_per_cm": 453, "bond_Å": {"r²SCAN+rVV10": 2.056, "rev-vdW-DF2": 2.069, "PBEsol": 2.059}, "force_constant_eV_per_Å2": 13.9}, {"assignment": "symmetric Si–Cl stretch of Cl on Si", "at": "Cl106 Cl108 Cl110", "share_percent": 39, "mixed_with": "skeletal bend at Si on two Cl, O and Si (25%)", "modes": 1, "harmonic_per_cm": {"r²SCAN+rVV10": 368, "rev-vdW-DF2": 354, "PBEsol": 343}, "harmonic_with_D_per_cm": 366, "bond_Å": {"r²SCAN+rVV10": 2.054, "rev-vdW-DF2": 2.068, "PBEsol": 2.06}, "force_constant_eV_per_Å2": 14.1}], "strongest_left_out_for_their_coupling": ["bend of OH on Ga and In", "Ga–O stretch of OH on Ga and In", "torsion of OH on Ga", "In–O stretch of OH on Ga and In"], "agreement": "rev-vdW-DF2's wavenumbers lie a mean 3.7% below r²SCAN+rVV10's, and it agrees on the order of 15 of 15 pairs of bands 20 to 200 cm⁻¹ apart. PBEsol's wavenumbers lie a mean 3.4% below r²SCAN+rVV10's, and it agrees on the order of 12 of 12 pairs of bands 20 to 200 cm⁻¹ apart.", "positions_Å": "O66 7.41 5.98 16.75; O76 3.63 3.08 15.05; Ga81 8.57 6.39 15.42; Ga83 6.95 9.21 14.36; O97 5.71 9.28 15.69; H98 5.69 10.14 16.13; H104 3.82 3.71 15.76; Si105 5.84 6.11 16.95; Cl106 3.55 8.85 17.93; Si107 5.28 7.88 18.40; Cl108 5.00 7.05 20.25; Cl109 6.83 9.21 18.64; Cl110 4.88 6.20 15.13; Cl111 5.10 4.39 17.82"}, "after_the_step": {"moving_atoms": "Ga₂Si₂H₃O₄Cl₄", "modes_given": "17 of 45", "bands": [{"assignment": "O–H stretch of OH on Ga", "at": "O97", "modes": 1, "harmonic_per_cm": {"r²SCAN+rVV10": 3784, "rev-vdW-DF2": 3650, "PBEsol": 3696}, "with_anharmonicity_per_cm": 3598, "harmonic_with_D_per_cm": 2755, "bond_Å": {"r²SCAN+rVV10": 0.964, "rev-vdW-DF2": 0.975, "PBEsol": 0.973}, "force_constant_eV_per_Å2": 49.5}, {"assignment": "O–H stretch of weakly hydrogen-bonded OH on Ga and In", "at": "O76", "modes": 1, "harmonic_per_cm": {"r²SCAN+rVV10": 3716, "rev-vdW-DF2": 3573, "PBEsol": 3472}, "with_anharmonicity_per_cm": 3524, "harmonic_with_D_per_cm": 2704, "bond_Å": {"r²SCAN+rVV10": 0.967, "rev-vdW-DF2": 0.979, "PBEsol": 0.985}, "force_constant_eV_per_Å2": 47.2, "hydrogen_bond": "2.54 Å from H to Cl"}, {"assignment": "O–H stretch of hydrogen-bonded OH on Si", "at": "O112", "modes": 1, "harmonic_per_cm": {"r²SCAN+rVV10": 3100, "rev-vdW-DF2": 3002, "PBEsol": 2749}, "with_anharmonicity_per_cm": 2793, "harmonic_with_D_per_cm": 2264, "bond_Å": {"r²SCAN+rVV10": 0.997, "rev-vdW-DF2": 1.008, "PBEsol": 1.025}, "force_constant_eV_per_Å2": 33.9, "hydrogen_bond": "1.66 Å from H to O"}, {"assignment": "bend of OH on Si", "at": "O112", "modes": 1, "harmonic_per_cm": {"r²SCAN+rVV10": 1156, "rev-vdW-DF2": 1127, "PBEsol": 1181}, "harmonic_with_D_per_cm": 840}, {"assignment": "Si–O stretch of O on Ga and Si", "at": "O66", "share_percent": 65, "mixed_with": "Si–O stretch of OH on Si (25%)", "modes": 1, "harmonic_per_cm": {"r²SCAN+rVV10": 1058, "rev-vdW-DF2": 1011, "PBEsol": 1024}, "harmonic_with_D_per_cm": 1058, "bond_Å": {"r²SCAN+rVV10": 1.599, "rev-vdW-DF2": 1.615, "PBEsol": 1.615}, "force_constant_eV_per_Å2": 31.5}, {"assignment": "bend of OH on Ga and In", "at": "O76", "modes": 1, "harmonic_per_cm": {"r²SCAN+rVV10": 960, "rev-vdW-DF2": 937, "PBEsol": 984}, "harmonic_with_D_per_cm": 724}, {"assignment": "Si–O stretch of OH on Si", "at": "O112", "share_percent": 59, "mixed_with": "Si–O stretch of O on Ga and Si (17%)", "modes": 1, "harmonic_per_cm": {"r²SCAN+rVV10": 936, "rev-vdW-DF2": 898, "PBEsol": 923}, "harmonic_with_D_per_cm": 938, "normal_intensity_km_per_mol": {"r²SCAN+rVV10": 0.0, "rev-vdW-DF2": 0.2, "PBEsol": 12}, "bond_Å": {"r²SCAN+rVV10": 1.604, "rev-vdW-DF2": 1.619, "PBEsol": 1.611}, "force_constant_eV_per_Å2": 31.2}, {"assignment": "bend of OH on Ga", "at": "O97", "modes": 1, "harmonic_per_cm": {"r²SCAN+rVV10": 859, "rev-vdW-DF2": 847, "PBEsol": 824}, "harmonic_with_D_per_cm": 659}, {"assignment": "torsion of OH on Si", "at": "O112", "modes": 1, "harmonic_per_cm": {"r²SCAN+rVV10": 795, "rev-vdW-DF2": 765, "PBEsol": 878}, "harmonic_with_D_per_cm": 580}, {"assignment": "Si–Cl stretch of Cl on Si", "at": "Cl109", "share_percent": 43, "mixed_with": "Si–Si stretch of Si on three Cl and Si (34%)", "modes": 1, "harmonic_per_cm": {"r²SCAN+rVV10": 607, "rev-vdW-DF2": 585, "PBEsol": 590}, "harmonic_with_D_per_cm": 603, "bond_Å": {"r²SCAN+rVV10": 2.043, "rev-vdW-DF2": 2.058, "PBEsol": 2.054}, "force_constant_eV_per_Å2": 15.6}, {"assignment": "Ga–O stretch of OH on Ga", "at": "O97", "share_percent": 78, "modes": 1, "harmonic_per_cm": {"r²SCAN+rVV10": 598, "rev-vdW-DF2": 563, "PBEsol": 565}, "bond_Å": {"r²SCAN+rVV10": 1.844, "rev-vdW-DF2": 1.861, "PBEsol": 1.849}, "force_constant_eV_per_Å2": 14.3}, {"assignment": "antisymmetric Si–Cl stretch of Cl on Si", "at": "Cl106 Cl108 Cl109", "modes": 2, "harmonic_per_cm": {"r²SCAN+rVV10": 577, "rev-vdW-DF2": 555, "PBEsol": 575}, "range_per_cm": [560, 587], "by_field_per_cm": {"normal": 585, "in_plane": 575}, "harmonic_with_D_per_cm": 578, "bond_Å": {"r²SCAN+rVV10": 2.048, "rev-vdW-DF2": 2.063, "PBEsol": 2.05}, "force_constant_eV_per_Å2": 14.8}, {"assignment": "Ga–O stretch of O on Ga and Si", "at": "O66", "share_percent": 49, "modes": 1, "harmonic_per_cm": {"r²SCAN+rVV10": 576, "rev-vdW-DF2": 552}, "bond_Å": {"r²SCAN+rVV10": 1.802, "rev-vdW-DF2": 1.813, "PBEsol": 1.802}, "force_constant_eV_per_Å2": 16.6}, {"assignment": "bend of OH on Ga and In", "at": "O76", "share_percent": 56, "modes": 1, "harmonic_per_cm": {"r²SCAN+rVV10": 490, "rev-vdW-DF2": 484}}, {"assignment": "Si–Cl stretch of Cl on Si", "at": "Cl111", "share_percent": 56, "modes": 1, "harmonic_per_cm": {"r²SCAN+rVV10": 438, "rev-vdW-DF2": 427, "PBEsol": 443}, "bond_Å": {"r²SCAN+rVV10": 2.11, "rev-vdW-DF2": 2.125, "PBEsol": 2.118}, "force_constant_eV_per_Å2": 9.9}, {"assignment": "skeletal bend at Si on Cl, two O and Si", "at": "Si105", "share_percent": 37, "mixed_with": "symmetric Si–Cl stretch of Cl on Si (35%)", "modes": 1, "harmonic_per_cm": {"r²SCAN+rVV10": 415, "rev-vdW-DF2": 401, "PBEsol": 418}, "harmonic_with_D_per_cm": 412}], "strongest_left_out_for_their_coupling": ["Ga–O stretch of OH on Ga and In", "torsion of OH on Ga", "skeletal bend at Si on Cl, two O and Si", "In–O stretch of OH on Ga and In", "skeletal bend at Si on three Cl and Si"], "agreement": "rev-vdW-DF2's wavenumbers lie a mean 3.4% below r²SCAN+rVV10's, and it agrees on the order of 33 of 33 pairs of bands 20 to 200 cm⁻¹ apart. PBEsol's wavenumbers lie a mean 1.5% below r²SCAN+rVV10's, and it agrees on the order of 21 of 23 pairs of bands 20 to 200 cm⁻¹ apart.", "positions_Å": "O66 7.54 5.92 16.83; O76 3.59 3.10 15.04; Ga81 8.60 6.38 15.45; Ga83 6.96 9.23 14.39; O97 5.78 9.46 15.78; H98 5.65 10.39 16.01; H104 3.65 3.87 15.62; Si105 5.98 6.18 17.06; Cl106 3.25 4.16 18.37; Si107 5.29 4.38 18.36; Cl108 6.07 2.69 17.50; Cl109 5.94 4.49 20.29; Cl111 5.04 5.96 15.19; O112 5.53 7.60 17.65; H114 5.60 8.38 17.04"}, "difference_spectrum": {"about": "r²SCAN+rVV10's harmonic spectrum of the moving groups alone, after the step less before, for a field along the normal, with Gaussian lines 20 cm⁻¹ wide at half height. These are its largest peaks above 1110 cm⁻¹ that come from the bands given, each as the km/mol of one line of the same height. A band that only shifts makes a loss beside a gain, though one of the two can be too low or too weak to be listed. Gases aren't included. Nor are any groups that were held, whose intensities can change by as much or more, as an adsorbate screens or turns them.", "peaks": [{"per_cm": 3799, "mostly": "O–H stretch of OH on Ga"}, {"per_cm": 3781, "mostly": "O–H stretch of OH on Ga"}, {"per_cm": 3727, "mostly": "O–H stretch of weakly hydrogen-bonded OH on Ga and In"}, {"per_cm": 3708, "mostly": "O–H stretch of weakly hydrogen-bonded OH on Ga and In"}, {"per_cm": 3100, "mostly": "O–H stretch of hydrogen-bonded OH on Si"}, {"per_cm": 1156, "mostly": "bend of OH on Si"}], "held_groups": "By PBEsol's forces in fields of ±0.1 V/Å, and with each bond as a local mode, the held bonds' stretches' summed normal intensity goes from 102 to 69 km/mol for 5 O–H."}, "notes": ["In PBEsol's structure after the step, bonds point up to 38° away from their directions in r²SCAN+rVV10's (most of all Cl106–Si107), so the two methods' values are for different conformers."], "run_times": ["r²SCAN+rVV10 relaxation in VASP, after a rough warm-up in PBEsol, 2 runs (111 to 112 atoms): 2,780 to 3,042 s each on 32 vCPUs (AMD EPYC, Intel Xeon).", "r²SCAN+rVV10 force constants and dipole derivatives by finite differences in VASP, after a rough warm-up in PBEsol, 13 runs (111 to 112 atoms): 2,670 to 12,288 s each on 32 vCPUs (AMD EPYC, Intel Xeon).", "rev-vdW-DF2 relaxation in VASP, after a rough warm-up in PBEsol, 2 runs (111 to 112 atoms): 4,257 to 6,050 s each on 16 vCPUs (AMD EPYC).", "rev-vdW-DF2 force constants and dipole derivatives by finite differences in VASP, after a rough warm-up in PBEsol, 11 runs (111 to 112 atoms): 1,699 to 18,419 s each on 16 vCPUs (AMD EPYC).", "PBEsol relaxation in VASP, after a rough warm-up in PBEsol, 2 runs (111 to 112 atoms): 4,011 to 7,793 s each on 16 vCPUs (AMD EPYC).", "PBEsol force constants and dipole derivatives by finite differences in VASP, after a rough warm-up in PBEsol, 11 runs (111 to 112 atoms): 1,287 to 9,307 s each on 16 vCPUs (AMD EPYC, Intel Xeon).", "PBEsol Born charges by perturbation theory in VASP, after a rough warm-up in PBEsol, 2 runs (111 to 112 atoms): 5,363 to 6,451 s each on 16 vCPUs (AMD EPYC, Intel Xeon).", "PBEsol forces in two fields along the normal in VASP, after a rough warm-up in PBEsol, 2 runs (111 to 112 atoms): 719 to 873 s each on 16 vCPUs (AMD EPYC, Intel Xeon)."]}